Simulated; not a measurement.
{"formula": "CsAg2PS4", "space_group": "I222", "property": "relaxed structure and formation energy", "method": {"name": "r²SCAN+rVV10", "program": "dft"}, "notes": ["A learned potential took the relaxation's first steps, and DFT finished it. No distortion of lower symmetry was looked for, except any that an order of spins or orbitals brings, so the crystal may be unstable against one.", "The hull is built from a list of measured and predicted phases of these elements, in the same method. Most of those were relaxed by a learned potential and then loosely by DFT, which in a few left the potential's cell as it was.", "In our tests the cohesive energies of 22 transition metals missed by 0.4 eV per atom on average, and a compound carries its elements' errors in proportion.", "The formation energy is relative to bcc Cs, fcc Ag, black P (measured enthalpies usually start from red P or else from white P, which lies higher) and orthorhombic S₈.", "Our list of phases has no other structure of this formula, so none was compared.", "r²SCAN+rVV10 puts Cu's and Ag's filled d levels too high, so such a compound's gap is typically 0.6 to 1.1 eV too narrow, and can close."], "values": {"formation_energy_eV_per_atom": -0.578, "energy_above_hull_meV_per_atom": 14, "cohesive_energy_eV_per_atom": 3.45, "band_gap_eV": 1.71, "gap_is_direct": false, "least_direct_gap_eV": 1.8, "density_g_per_cm3": 4.19, "volume_Å3_per_atom": 25.14, "magnetic_order": "none", "dimensions_of_bonding": 3, "is_polar": false, "nearest_neighbours_Å": {"P–S": 2.06, "Ag–S": 2.44, "Cs–S": 3.41}, "neighbours": {"Cs": "8 S (4 at 3.41 and 4 at 3.50 Å)", "Ag": "4 S (2 at 2.44 and 2 at 3.11 Å, the nearest two 163° apart) and 1 Ag at 3.05 Å [AgS₄, with angles of 89, 99, 121 and 163°; 2 more S at 3.62 Å]", "P": "4 S at 2.06 Å", "S": "1 P at 2.06 Å, 2 Ag at 2.44 and 3.11 Å and 2 Cs at 3.41 and 3.50 Å"}, "shortest_distances_of_other_pairs_Å": {"Cs–Ag": 3.99}, "lowest_mixture_of_other_formulas": [{"formula": "CsAgPS3", "space_group": "P2_1/c", "share_of_atoms": 0.375, "formation_energy_eV_per_atom": -0.748, "structure_is_by_analogy": true}, {"formula": "Ag7PS6", "space_group": "P2_13", "share_of_atoms": 0.328, "formation_energy_eV_per_atom": -0.207, "structure_is_from": "the Materials Project"}, {"formula": "Cs4P2S9", "space_group": "C2/c", "share_of_atoms": 0.234, "formation_energy_eV_per_atom": -0.973, "structure_is_by_analogy": true}, {"formula": "Ag3PS4", "space_group": "Pmn2_1", "share_of_atoms": 0.062, "formation_energy_eV_per_atom": -0.252, "structure_is_from": "the Materials Project"}], "energy_above_that_mixture_meV_per_atom": 14}, "structure": {"cell": {"a": 6.439, "b": 7.382, "c": 8.464}, "sites": [["Cs", "2a", 0, 0, 0], ["Ag", "4j", 0, 0.5, 0.1801], ["P", "2c", 0, 0, 0.5], ["S", "8k", 0.179, 0.1682, 0.3617]], "relaxed_in": "r²SCAN+rVV10", "before_relaxation": {"source": "a calculated one from the Alexandria database", "space_group": "I222", "cell": {"a": 6.403, "b": 7.886, "c": 8.876}, "sites": [["Cs", "2a", 0, 0, 0], ["Ag", "4j", 0, 0.5, 0.1676], ["P", "2c", 0, 0, 0.5], ["S", "8k", 0.1787, 0.1587, 0.3654]]}}, "notes_on_the_results": {"notes": ["Through its 4 S, Ag shares corners with 4 Ag (Ag–S–Ag 130°) and 4 P. Through its 4 S, P shares corners with 8 Ag. That count leaves out Cs.", "No moments survive from a start with parallel spins.", "The band gap is indirect, from the zone-boundary point k = (0, 0, 1) to Γ. The least direct gap lies at the zone-boundary point k = (0, 0, 1). Here k is in the reciprocal axes of the conventional cell."], "on_the_method": {"known_error": "On compounds with a large volume per atom in our tests, it missed measured formation enthalpies by 0.06 eV per atom and volumes by 1.7% on average. Its competing phases and elements may have used any of our builds. Put on one zero, their energies agreed within 0.13 meV per atom in nine of ten, but about one magnetic run in fifty ended in another state."}}, "run_times": {"relaxation_and_ground_state": ["The learned potential PET-MAD, first guess at the structure, which DFT may not use (8 atoms): 11 s on 4 vCPUs (AMD EPYC).", "r²SCAN+rVV10 single point, 2 runs (8 atoms): 12 s (45 k-points, spin-polarised) and 30 s (192 k-points) on 4 vCPUs (Intel Xeon).", "r²SCAN+rVV10 relaxation (8 atoms, 45 k-points, 6 steps): 13 s on 4 vCPUs (Intel Xeon).", "r²SCAN+rVV10 single point with band energies, 2 runs (8 atoms, 45 k-points): 14 s (bands at 8 k-points) and 29 s (bands at 70 k-points) on 4 vCPUs (Intel Xeon).", "Together these used 7.3 vCPU-minutes."]}}